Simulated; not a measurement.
{"formula": "BaZn2Si2", "space_group": "I4/mmm", "property": "surface energy and work function", "of": {"face": "(1 0 1)", "termination": "half a plane of Ba, with Zn at 1.03 Å beneath it as cut"}, "method": {"name": "r²SCAN on a slab", "program": "dft", "known_error": "In our r²SCAN tests, work functions were 0.2 eV too low on average and up to 0.7 (37 faces of 16 crystals), and five elements' mean surface energies within 21% of measurement; compounds' are untested."}, "notes": ["The surface stress is rough: in our test on one face of a metal, it went from 0.8 to 1.9 N/m with the mesh and the thickness.", "The cut leaves half of one plane on each side, and a face that ends in a whole plane can have very different values.", "The cut breaks 16.1 Ba–Si (3.40 Å), 16.1 Ba–Zn (3.38 Å) and 8.0 Zn–Si (2.60 Å) bonds per nm², besides 8.0 Zn–Zn (3.18 Å) contacts, for the two new faces together.", "The slab is bare and stoichiometric. A learned potential (PET-OMat) chose its cut and starting positions, from which r²SCAN relaxed it. A reconstruction may have been missed, and no other thickness was tried."], "caution": "The crystal's structure or ground state is in some doubt; see the notes after the results.", "structure": {"cell": {"a": 4.492, "c": 10.128}, "sites": [["Ba", "2a", 0, 0, 0], ["Zn", "4d", 0, 0.5, 0.25], ["Si", "4e", 0, 0, 0.3794]], "relaxed_in": "r²SCAN", "starting_structure": "a calculated one from the Materials Project", "slab": {"atoms": 40, "thickness_A": 16.4, "surface_cell": {"a": 5.98, "b": 8.72, "gamma": 107.4}}}, "values": {"surface_energy_J_per_m2": 0.84, "work_function_eV": 2.0, "tensile_surface_stress_averaged_over_directions_N_per_m": 1.4, "outer_atoms_move_out_from_slab_middle_A": {"Ba": -0.1}}, "ground_state": {"method": "r²SCAN", "program": "dft", "energy_above_hull_meV_per_atom": 0, "magnetic_order": "none"}, "notes_on_the_results": {"notes": ["The remaining notes are on the crystal's structure and ground state.", "Learned potentials relaxed some other structures of this formula and put them higher, and DFT didn't calculate them, so one may still be lower."]}, "run_times": {"this_property": ["The learned potential PET-OMat, first guess at the structure, which DFT may not use (5 atoms): 11 s on 4 vCPUs (AMD EPYC).", "The learned potential PET-OMat, screening and relaxations of candidate slabs, 3 runs (at most 112 atoms): from 31 s (1 face) to 2.0 min (12 faces) on 16 vCPUs (Intel Xeon), summing to 3.1 min.", "r²SCAN relaxation in a fixed cell, 3 runs (cell with vacuum, 5 steps): from 25 s (30 atoms, 36 k-points) to 41 s (40 atoms, 35 k-points) on 16 vCPUs (AMD EPYC), summing to 99 s.", "r²SCAN single point, 5 runs: from 21 s (10 atoms, 1,120 k-points) to 1.8 min (30 atoms, 91 k-points, cell with vacuum) on 16 vCPUs, summing to 3.8 min.", "r²SCAN single point (5 atoms, 2,275 k-points): 2.5 min on 4 vCPUs (Intel Xeon).", "Together these used 2.5 vCPU-hours.", "These runs were for 3 cuts of its faces together."]}}